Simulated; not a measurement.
{"formula": "LiPN2", "space_group": "I-42d", "property": "phonon spectrum", "method": {"name": "harmonic phonons by finite displacements in r²SCAN", "program": "The DFT code for the forces and phonopy 4.13 for the interpolation, with our own scripts for the force constants and sums", "known_error": "In our tests of r²SCAN on insulators without moments, the highest optical frequency at Γ, without any longitudinal shift, was typically 1.3% from the measured one (91 crystals) and the entropy at 298 K 1.2% (62), with nine in ten within about 6 and 4%, but one soft polar mode was 30% too low."}, "notes": ["The force constants are from frozen waves at 10 distinct wavevectors, on a superlattice that is at least 12 Å across.", "The LO–TO splitting is from Born charges and ε∞ found by perturbation theory with r²SCAN.", "The optical frequencies at Γ are without the shift of the longitudinal modes.", "The sums over the modes are given whether or not the crystal survives to each temperature, and leave out anharmonicity and thermal expansion.", "An instability between the calculated wavevectors could be missed, as could a weak one to a uniform strain.", "The Debye temperature is that of a Debye spectrum with the same mean frequency, and can lie far from the usual one, which rests on the sound waves.", "The dispersion's lines are in the reciprocal axes of the conventional cell, and run from Γ up to the wave that doubles the primitive cell. A point with * is interpolated, which is least sure for the lowest branches, and can make a real mode imaginary. At ζ = 0 the longitudinal modes have their shift for that direction.", "Wavevectors q are in the reciprocal axes of the conventional cell.", "The remaining notes are on the crystal's structure and ground state.", "The gap in r²SCAN is typically 20 to 30% too narrow, by our tests."], "values": {"has_imaginary_modes": false, "highest_frequency_cm-1": 1181, "optical_frequencies_at_gamma_cm-1": [318, 364, 364, 372, 428, 428, 449, 449, 519, 558, 567, 567, 600, 642, 769, 812, 812, 997, 1012, 1012, 1061], "highest_longitudinal_frequency_at_gamma_cm-1": 1181, "frequencies_at_zone_boundary_cm-1": {"q = (1/2, 0, 1/2)": [145, 182, 293, 310, 356, 374, 378, 384, 416, 430, 471, 473, 513, 557, 566, 633, 640, 791, 805, 885, 993, 1008, 1110, 1131], "q = (1/2, 1/2, 0)": [216, 216, 282, 282, 355, 355, 367, 367, 440, 440, 468, 468, 493, 493, 601, 601, 747, 747, 852, 852, 991, 991, 1120, 1120], "q = (0, 0, 1)": [216, 216, 304, 304, 361, 361, 378, 378, 402, 402, 468, 468, 535, 535, 582, 582, 726, 726, 884, 884, 1000, 1000, 1127, 1127]}, "dispersion_cm-1": {"(ζ, 0, 0)": {"ζ = 0": [0, 0, 0, 318, 364, 369, 372, 427, 440, 449, 457, 519, 558, 567, 600, 614, 642, 769, 812, 863, 997, 1012, 1061, 1181], "ζ = 1/4*": [106, 131, 169, 297, 320, 381, 400, 423, 438, 441, 450, 481, 541, 574, 590, 632, 638, 781, 798, 876, 989, 1016, 1074, 1169], "ζ = 1/2": [169, 237, 250, 286, 341, 363, 384, 415, 418, 432, 441, 451, 534, 543, 600, 622, 658, 763, 816, 897, 988, 1010, 1101, 1143], "ζ = 3/4*": [196, 248, 272, 325, 344, 344, 373, 380, 391, 446, 464, 501, 504, 524, 591, 599, 692, 735, 862, 900, 995, 1002, 1121, 1127], "ζ = 1": [216, 216, 304, 304, 361, 361, 378, 378, 402, 402, 468, 468, 535, 535, 582, 582, 726, 726, 884, 884, 1000, 1000, 1127, 1127]}, "(ζ, ζ, 0)": {"ζ = 0": [0, 0, 0, 318, 364, 369, 372, 427, 440, 449, 457, 519, 558, 567, 600, 614, 642, 769, 812, 863, 997, 1012, 1061, 1181], "ζ = 1/8*": [85, 96, 118, 305, 337, 378, 387, 432, 435, 444, 452, 503, 537, 568, 595, 638, 641, 773, 807, 865, 996, 1010, 1068, 1175], "ζ = 1/4": [160, 178, 214, 289, 303, 387, 389, 419, 428, 442, 448, 480, 500, 560, 596, 626, 681, 780, 803, 868, 994, 1004, 1084, 1160], "ζ = 3/8*": [205, 216, 257, 294, 314, 350, 393, 412, 420, 439, 453, 471, 475, 537, 597, 611, 718, 767, 826, 866, 991, 996, 1101, 1140], "ζ = 1/2": [216, 216, 282, 282, 355, 355, 367, 367, 440, 440, 468, 468, 493, 493, 601, 601, 747, 747, 852, 852, 991, 991, 1120, 1120]}, "(0, 0, ζ)": {"ζ = 0": [0, 0, 0, 356, 364, 364, 372, 427, 427, 449, 449, 519, 567, 567, 600, 642, 663, 769, 812, 812, 1012, 1012, 1061, 1178], "ζ = 1/4*": [84, 84, 100, 352, 358, 358, 360, 423, 423, 454, 454, 523, 560, 560, 593, 631, 673, 765, 823, 823, 1010, 1010, 1067, 1174], "ζ = 1/2": [157, 157, 199, 335, 340, 346, 346, 413, 413, 463, 463, 517, 548, 548, 584, 606, 691, 754, 849, 849, 1007, 1007, 1083, 1164], "ζ = 3/4*": [203, 203, 285, 313, 337, 347, 347, 395, 395, 468, 468, 476, 538, 538, 580, 588, 710, 741, 873, 873, 1002, 1002, 1105, 1147], "ζ = 1": [216, 216, 304, 304, 361, 361, 378, 378, 402, 402, 468, 468, 535, 535, 582, 582, 726, 726, 884, 884, 1000, 1000, 1127, 1127]}}, "density_of_states": {"bin_width_cm-1": 100, "percent_of_modes": [0, 5, 9, 17, 19, 12, 7, 5, 8, 5, 5, 7]}, "mean_frequency_cm-1": 577, "mean_frequency_by_element_cm-1": {"Li": 400, "P": 586, "N": 661}, "debye_temperature_of_the_mean_frequency_K": 1107, "widest_gap_cm-1": 84, "branch_groups": [{"branches": 20, "range_cm-1": [0, 903], "kinetic_energy_percent": {"N": 44, "Li": 30, "P": 27}}, {"branches": 2, "range_cm-1": [987, 1016], "kinetic_energy_percent": {"N": 83, "P": 17}}, {"branches": 2, "range_cm-1": [1061, 1181], "kinetic_energy_percent": {"N": 82, "P": 17}}], "zero_point_energy_meV_per_atom": 107.3, "vibrational_free_energy_meV_per_atom": {"50 K": 107, "100 K": 107, "200 K": 104, "298 K": 96, "600 K": 45, "1000 K": -72}, "vibrational_entropy_J_per_K_mol_atoms": {"50 K": 0.1, "100 K": 1.1, "200 K": 5.1, "298 K": 9.8, "600 K": 22.3, "1000 K": 33.6}, "isochoric_heat_capacity_J_per_K_mol_atoms": {"50 K": 0.4, "100 K": 2.8, "200 K": 9.4, "298 K": 14.2, "600 K": 20.9, "1000 K": 23.3}, "isochoric_specific_heat_at_298_K_J_per_g_K": 0.862, "mean_on_site_force_constant_N_per_m": {"Li": 70, "P": 773, "N": 435}, "rms_displacement_along_one_axis_at_298_K_Å": {"Li": 0.101, "P": 0.051, "N": 0.064}, "rms_displacement_along_one_axis_at_0_K_Å": {"Li": 0.081, "P": 0.036, "N": 0.049}, "rms_displacement_by_axis_at_298_K_Å": {"Li": {"c": 0.116, "perpendicular to c": 0.092}, "P": {"c": 0.052, "perpendicular to c": 0.05}, "N": {"c": 0.068, "perpendicular to c": 0.061}}}, "structure": {"cell": {"a": 4.527, "c": 7.252}, "sites": [["Li", "4a", 0, 0, 0], ["P", "4b", 0, 0, 0.5], ["N", "8d", 0.3314, 0.25, 0.125]], "relaxed_in": "r²SCAN", "starting_structure": "a measured one from the Crystallography Open Database"}, "ground_state": {"method": "r²SCAN", "program": "dft", "energy_above_hull_meV_per_atom": 0, "magnetic_order": "none"}, "notes_on_the_results": {"notes": ["The zone's boundary is listed only where a wave doubles the cell. The softest mode there has 46% of its kinetic energy on P and 45% on N. N moves furthest."]}, "run_times": {"this_property": ["r²SCAN single point, 31 runs: from 6 s (8 atoms, 128 k-points) to 15 s (16 atoms, 64 k-points) on 4 vCPUs (AMD EPYC), summing to 6.2 min.", "r²SCAN single point, 38 runs (32 atoms, 32 k-points): 8 to 13 s each on 16 vCPUs (AMD EPYC), summing to 6.2 min.", "r²SCAN DFPT permittivity and Born charges with their ground state (8 atoms, 5×5×5 k-mesh, further k-points of its own for the field's response): 6 s on 4 vCPUs (AMD EPYC).", "phonopy, phonon spectrum and thermal properties from given force constants (8 atoms): 3 s on 4 vCPUs (AMD EPYC).", "phonopy, phonon density of states from given force constants (8 atoms): 3 s on 4 vCPUs (AMD EPYC).", "phonopy, phonon dispersion from given force constants (8 atoms): 2 s on 4 vCPUs (AMD EPYC).", "Together these used 2.1 vCPU-hours."]}}